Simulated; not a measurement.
{"formula": "KAu(SO4)2", "space_group": "C2/c", "property": "band gap", "method": {"name": "HSE06, without phonons or spin–orbit coupling, but for the values that name the coupling", "program": "dft", "known_error": "In our one test on a compound with trivalent Cu, Ag or Au, the mixed-valent AgO, HSE06's gap was a few tenths of an eV narrower than the measured one, though it often overstates other metals' gaps between d levels."}, "notes": ["If this gap lies between the filled and the empty d levels of Au, excitations within that shell can absorb light far below it.", "HSE06's band edges were sought on its k-mesh, at points where the ground state's bands lie at or near their edges, and where its own levels pointed to a narrower gap. So a place that symmetry doesn't fix is usually taken from those bands, and is only rough.", "The change that spin–orbit coupling makes to the gap is from HSE06 made self-consistent with it.", "Coordinates of k are in the reciprocal axes of the conventional cell."], "values": {"band_gap_eV": 3.15, "gap_type": "indirect", "valence_top_at": "zone-boundary point k = (1, 0, 0)", "conduction_bottom_at": "Γ", "least_direct_gap_eV": 3.22, "least_direct_gap_at": "near k = (0, 0.58, 0)", "band_gap_with_spin_orbit_eV": 3.24, "least_direct_gap_with_spin_orbit_eV": 3.3}, "structure": {"cell": {"a": 11.157, "b": 7.267, "c": 9.462, "beta": 118.41}, "sites": [["K", "4e", 0, 0.4759, 0.25], ["Au", "4a", 0, 0, 0], ["S", "8f", 0.199, 0.0174, 0.861], ["O", "8f", 0.1142, 0.112, 0.2171], ["O", "8f", 0.1479, 0.2017, 0.8207], ["O", "8f", 0.1581, 0.4881, 0.5844], ["O", "8f", 0.1731, 0.064, 0.495]], "relaxed_in": "r²SCAN", "starting_structure": "a measured one from the Crystallography Open Database"}, "ground_state": {"method": "r²SCAN", "program": "dft", "energy_above_hull_meV_per_atom": 0, "band_gap_eV": 1.92, "band_gap_with_spin_orbit_eV": 1.97, "magnetic_order": "none"}, "notes_on_the_results": {"notes": ["In hindsight, the test on AgO probably shows no error of HSE06's."]}, "run_times": {"this_property": ["HSE06 single point with band energies, 2 runs (24 atoms): 20 s (15 k-points, bands at 2 k-points) and 39 s (36 k-points, bands at 6 k-points) on 16 vCPUs (AMD EPYC).", "HSE06+SOC single point with band energies (24 atoms, 15 k-points, bands at 2 k-points): 2.2 min on 32 vCPUs (AMD EPYC).", "Together these used 88 vCPU-minutes."]}}